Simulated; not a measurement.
{"formula": "BaEr2CoO5", "space_group": "Pnma", "property": "band gap", "method": {"name": "HSE06, without phonons or spin–orbit coupling", "program": "our DFT code", "known_error": "In our tests on 44 magnetic insulators of 3d metals, HSE06 missed the measured gap, mostly an edge of absorption, by 0.7 eV on average, and was usually too wide."}, "notes": ["Whether the gap is direct is judged in the zone of the magnetic cell, which is twice as large as the crystal's primitive cell and folds its bands.", "Real 4f levels can lie within the gap, and absorb light below it.", "Excitations within a partly filled d shell can absorb light far below this gap.", "The remaining notes are on the crystal's structure and ground state.", "Er is calculated as trivalent, with its 4f electrons held in the core, so their moment and levels are left out. Its PAW file is pslibrary's, regenerated with an added f projector that was set by agreement with VASP.", "r²SCAN+U can choose the wrong magnetic order, or give one to a crystal that really has none."], "values": {"band_gap_eV": 3.89, "gap_type": "direct", "least_direct_gap_eV": 3.89, "sizes_of_the_largest_moments_within_atomic_spheres_μB": {"Co": 2.51}}, "structure": {"cell": {"a": 12.181, "b": 5.672, "c": 7.003}, "sites": [["Ba", "4c", 0.0994, 0.25, 0.0791], ["Er", "4c", 0.2083, 0.25, 0.6213], ["Er", "4c", 0.4257, 0.25, 0.9018], ["Co", "4c", 0.3468, 0.25, 0.307], ["O", "4c", 0.3973, 0.25, 0.5783], ["O", "8d", 0.0654, 0.5022, 0.6659], ["O", "8d", 0.2246, 0.4997, 0.3628]], "relaxed_in": "r²SCAN+U (U = 2.3 eV on Co)", "starting_structure": "a measured one from the Crystallography Open Database"}, "ground_state": {"method": "r²SCAN+U", "program": "our DFT code", "energy_above_hull_meV_per_atom": 0, "band_gap_eV": 2.92, "magnetic_order_without_4f_moments": "antiferromagnetic"}, "run_times": {"this_property": ["Our DFT code, HSE06 single point with band energies (72 atoms, 4 k-points, bands at 5 k-points, spin-polarised): 53 min on 32 vCPUs (AMD EPYC)."]}}